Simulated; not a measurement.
{"formula": "Ba2SrAs2", "space_group": "P2_1/c", "property": "band gap", "method": {"name": "HSE06, without phonons or spin–orbit coupling, but for the values that name the coupling", "program": "dft", "known_error": "In our tests on 150 semiconductors to which it gave 1 to 4 eV, HSE06 missed the measured gap by 0.3 eV on average, and was up to about 1 eV too narrow in ionic ones."}, "notes": ["Coordinates of k are in the reciprocal axes of the conventional cell."], "caution": "The crystal's structure or ground state is in some doubt; see the notes after the results.", "structure": {"cell": {"a": 10.569, "b": 8.391, "c": 8.432, "beta": 84.67}, "sites": [["Ba", "4e", 0.0725, 0.2246, 0.4692], ["Ba", "4e", 0.3047, 0.6908, 0.5372], ["Sr", "4e", 0.3799, 0.1133, 0.6658], ["As", "4e", 0.1257, 0.5596, 0.2636], ["As", "4e", 0.372, 0.0625, 0.3067]], "relaxed_in": "r²SCAN+rVV10", "starting_structure": "a calculated one from the Alexandria database"}, "values": {"band_gap_eV": 1.9, "gap_type": "indirect", "valence_top_at": "zone-boundary point k = (0.5, 0, 0)", "conduction_bottom_at": "Γ", "least_direct_gap_eV": 1.96, "least_direct_gap_at": "Γ", "band_gap_with_spin_orbit_eV": 1.9}, "ground_state": {"method": "r²SCAN+rVV10", "program": "dft", "energy_above_hull_meV_per_atom": 38, "band_gap_eV": 1.63, "magnetic_order": "none"}, "notes_on_the_results": {"notes": ["At their nearest, the two edges' k-points lie 0.30 Å⁻¹ apart.", "Spin–orbit coupling doesn't change the gap in r²SCAN on this structure, and so is taken not to change HSE06's.", "The remaining notes are on the crystal's structure and ground state.", "The crystal's relaxation moved far from the starting structure."]}, "run_times": {"this_property": ["HSE06 single point with band energies (20 atoms, 18 k-points, bands at 6 k-points): 36 s on 32 vCPUs (AMD EPYC).", "r²SCAN single point (20 atoms, 18 k-points): 17 s on 4 vCPUs (AMD EPYC).", "r²SCAN single point (20 atoms, 60 k-points): 15 s on 16 vCPUs (AMD EPYC).", "r²SCAN single point with band energies, 3 runs (20 atoms, 18 k-points): from 15 s (bands at 18 k-points) to 29 s (bands at 60 k-points) on 16 vCPUs (AMD EPYC), summing to 63 s.", "r²SCAN+SOC single point with band energies (20 atoms, 18 k-points, with a search for the band edges over many further k-points): 52 s on 16 vCPUs (AMD EPYC).", "Together these used 55 vCPU-minutes.", "Of these, the runs added for a study of the band edges with spin–orbit coupling (methods run: r²SCAN, r²SCAN+SOC) used 36 vCPU-minutes.", "A calculation may also rest on runs that weren't added for it."]}}